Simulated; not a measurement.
{"formula": "CuMgScS3", "space_group": "P2_1/m", "property": "elastic stiffness", "method": {"name": "r²SCAN, from the stresses under strains of about 1% with the atoms relaxed, at 0 K", "program": "dft", "known_error": "In our tests of r²SCAN on semiconductors and insulators without moments, the bulk modulus was typically 6% from the measured one (167 crystals), and the shear modulus 4%, mostly too high (57)."}, "notes": ["The constants are the independent ones, in Voigt's notation, with x along a and y in the plane of a and b.", "The first three moduli are a polycrystal's, as Hill's means of Reuss's and Voigt's bounds, and they give the sound speeds and the Debye temperature. The hydrostatic bulk modulus is a single crystal's, in the limit of zero pressure. The minimum conductivity is Cahill's estimate of what vibrations alone would carry in the same solid fully disordered, at high temperature, and isn't the crystal's.", "An elastically stable crystal can still have unstable vibrations.", "The remaining notes are on the crystal's structure and ground state.", "r²SCAN puts Cu's and Ag's filled d levels too high, so such a compound's gap is typically 0.6 to 1.1 eV too narrow, and can close."], "caution": "Some of these results are doubtful; see the notes after them.", "structure": {"cell": {"a": 7.115, "b": 3.599, "c": 8.578, "beta": 102.02}, "sites": [["Cu", "2e", 0.0931, 0.25, 0.0827], ["Mg", "2e", 0.2163, 0.25, 0.7737], ["Sc", "2e", 0.6811, 0.25, 0.6718], ["S", "2e", 0.0686, 0.25, 0.3416], ["S", "2e", 0.5879, 0.25, 0.3533], ["S", "2e", 0.7326, 0.25, 0.9809]], "relaxed_in": "r²SCAN", "starting_structure": "a calculated one from the Open Quantum Materials Database"}, "values": {"bulk_modulus_GPa": 72.5, "shear_modulus_GPa": 21.6, "young_modulus_GPa": 59.0, "poisson_ratio": 0.36, "elastically_stable": true, "elastic_constants_GPa": {"C11": 113, "C12": 35.0, "C13": 50.7, "C22": 172, "C23": 40.6, "C33": 120, "C44": 17.5, "C55": 39.1, "C66": 9.4, "C15": -5.4, "C25": -0.2, "C35": 4.0, "C46": 9.5}, "density_g_per_cm3": 3.54, "hydrostatic_bulk_modulus_GPa": 71.9, "bulk_modulus_bounds_GPa": [71.9, 73.1], "shear_modulus_bounds_GPa": [11.5, 31.8], "universal_anisotropy_index": 8.8, "bulk_over_shear_modulus": 3.35, "young_moduli_along_x_y_z_GPa": [88.5, 155, 92.7], "linear_compressibilities_along_x_y_z_per_TPa": [5.64, 3.56, 4.73], "longitudinal_sound_speed_km_per_s": 5.35, "transverse_sound_speed_km_per_s": 2.47, "mean_sound_speed_km_per_s": 2.79, "debye_temperature_K": 317, "minimum_lattice_thermal_conductivity_W_per_m_K": 0.84}, "ground_state": {"method": "r²SCAN", "program": "dft", "energy_above_hull_meV_per_atom": 109, "magnetic_order": "none"}, "notes_on_the_results": {"notes": ["The crystal is so anisotropic that its polycrystal's shear modulus, and what follows from that, is only a rough guide."]}, "run_times": {"this_property": ["r²SCAN relaxation in a fixed cell for the elastic constants, 9 runs (12 atoms, 240 k-points): from 18 s to 55 s (both of those: 5 steps) on 16 vCPUs, summing to 5.2 min.", "r²SCAN single point for the elastic constants (12 atoms, 240 k-points): 10 s on 16 vCPUs (Intel Xeon).", "Together these used 85 vCPU-minutes."]}}